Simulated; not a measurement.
{"material": "monolayer MoSe₂ on IrO₂(110)", "family": "contacts to monolayer semiconductors", "design": {"channel": "MoSe2", "contact": "IrO2", "face": null}, "system": "monolayer MoSe₂ on IrO₂(110)", "channel": "MoSe₂", "contact": "IrO₂", "contact_structure": "rutile", "contact_face": "(110)", "method": "One unstrained sheet on a slab of the contact, relaxed in r²SCAN+rVV10 by our DFT code, with 0.1 eV of Gaussian smearing, from a structure that the learned potential PET-MAD had chosen and relaxed. The free sheet's HSE06 band edges, with spin–orbit shifts from r²SCAN in VASP, are placed by the electrostatic potential at the sheet's innermost atoms. The values are the cells' weighted mean.", "check_against_measurements": {"summary": "Against published spectra of 18 monolayers on clean conductors (such as those of Bruix et al.), hole barriers were 0.20 eV off (root mean square, and 0.64 at worst), and the change from one channel to another 0.13 eV off, while three monolayer transistors' electron barriers (Xing et al. and Liu et al.) were 0.16 to 0.63 eV under the calculated ones. The change from one contact to another is much less sure: in those spectra it was 0.23 eV off, no better than predicting no change (0.20), and in devices, mostly of thicker flakes that were calculated as one sheet, it was 0.34 eV off against 0.42, a gain that rests on one laboratory's series, with only 5 of 14 large calculated changes measured at half their size or more. One more measured contact gave no result, as its relaxation didn't settle. A later comparison, with one spectrum each of MoSSe, WSSe, PtTe₂, phosphorene, arsenene and PbI₂ (such as that of Sakano et al.), was worse: their hole barriers were 0.38 eV off (0.73 for phosphorene), and a change of channel 0.41 eV, against 0.73 for predicting none. Beyond those, only the dichalcogenides of Mo and W, PtSe₂, InSe and GaSe were compared. The other properties, the metallic compounds and most of the other contacts weren't.", "properties": {"electron barrier": {"bar": "missed, with an error of 0.23 eV in a change of contact in spectra, against 0.20 for predicting no change, though it met the bar in devices and, over all the spectra, for a change of channel", "least_change_taken_as_resolved": "0.45 eV"}, "hole barrier": {"bar": "missed, with an error of 0.23 eV in a change of contact in spectra, against 0.20 for predicting no change, though it met the bar in devices and, over all the spectra, for a change of channel", "least_change_taken_as_resolved": "0.45 eV"}}, "failed": {"a barrier's change between two contacts, against spectra": "an error in a change of 0.23 eV, against a bar of 0.40 and 0.20 for predicting no change, though it beat that against devices"}}, "limits": "This is an ideal, clean and static contact to an undoped sheet, unlike a metal that is evaporated straight onto one. The free sheet's edges are moved rigidly, which leaves out the contact's screening of the gap and the mixing of their states. Barriers read from transistors can be far lower. Only pure Fe, Co and Ni have spin, and no charge density wave is looked for, though a contact's free top layer can relax into one. The sheet can shift one thin slab's work function by up to about 0.3 eV.", "definitions": "The electron barrier is the sheet's conduction edge less the Fermi level, and the hole barrier the Fermi level less its valence edge. The spacing is between the two facing planes of atoms. The work of separation parts the two without letting either relax.", "free_sheet": {"structure": "2H", "lattice_A": [3.304, 3.304], "ionisation_energy_eV": 5.622, "electron_affinity_eV": 3.817}, "values": {"electron_barrier_eV": 1.474, "hole_barrier_eV": 0.331, "work_function_of_slab_underside_eV": 6.14, "vacuum_level_change_on_adding_sheet_eV": -0.852, "rigid_work_of_separation_J_per_m2": 0.513, "spacing_between_outer_planes_A": 2.246}, "cells": [{"contact_thickness": "9 planes", "contact_strains": [0.0447, 0.0348], "area_A2": 151.23, "weight": 0.5, "values": {"electron_barrier_eV": 1.477, "hole_barrier_eV": 0.328, "work_function_of_slab_underside_eV": 6.137, "vacuum_level_change_on_adding_sheet_eV": -0.845, "rigid_work_of_separation_J_per_m2": 0.509, "spacing_between_outer_planes_A": 2.257}, "largest_force_eV_per_A": 0.017, "structure_from_learned_potential": {"cell_A": [[6.607, 0.0, 0.0], [0.0, 22.888, 0.0], [0.0, 0.0, 28.491]], "symbols": ["Mo", "Se", "Se", "Mo", "Se", "Se", "Mo", "Se", "Se", "Mo", "Se", "Se", "Mo", "Se", "Se", "Mo", "Se", "Se", "Mo", "Se", "Se", "Mo", "Se", "Se", "Mo", "Se", "Se", "Mo", "Se", "Se", "Mo", "Se", "Se", "Mo", "Se", "Se", "Mo", "Se", "Se", "Mo", "Se", "Se", "Mo", "Se", "Se", "Mo", "Se", "Se", "O", "O", "O", "O", "O", "O", "O", "O", "O", "O", "O", "O", "O", "O", "O", "O", "O", "O", "O", "O", "O", "Ir", "Ir", "Ir", "Ir", "Ir", "Ir", "Ir", "Ir", "Ir", "Ir", "Ir", "Ir", "Ir", "Ir", "O", "O", "O", "O", "O", "O", "O", "O", "O", "O", "O", "O", "O", "O", "O", "O", "O", "O", "O", "O", "O", "O", "O", "O", "O", "O", "O", "O", "Ir", "Ir", "Ir", "Ir", "Ir", "Ir", "Ir", "Ir", "Ir", "Ir", "Ir", "Ir", "Ir", "Ir", "O", "O", "O", "O", "O", "O", "O", "O", "O", "O", "O", "O", "O", "O", "O", "O", "O", "O", "O", "O", "O", "O", "O", "O", "O", "O", "O", "O", "Ir", "Ir", "Ir", "Ir", "Ir", "Ir", "Ir", "Ir", "Ir", "Ir", "Ir", "Ir", "Ir", "Ir", "O", "O", "O", "O", "O", "O", "O"], "positions_A": [[6.611, 22.438, 19.666], [6.611, 24.343, 21.326], [6.611, 24.359, 18.032], [9.915, 22.434, 19.659], [9.915, 24.337, 21.323], [9.915, 24.353, 18.009], [8.266, 25.307, 19.676], [8.26, 27.189, 21.359], [8.265, 27.239, 18.048], [6.611, 28.171, 19.718], [6.61, 30.042, 21.424], [6.611, 30.131, 18.141], [11.564, 25.307, 19.676], [11.568, 27.189, 21.359], [11.565, 27.24, 18.048], [9.914, 28.165, 19.724], [9.914, 30.034, 21.433], [9.915, 30.095, 18.1], [8.273, 31.031, 19.794], [8.267, 32.914, 21.48], [8.274, 32.954, 18.166], [6.611, 33.876, 19.834], [6.611, 35.796, 21.484], [6.613, 35.776, 18.204], [11.556, 31.031, 19.793], [11.562, 32.914, 21.481], [11.557, 32.955, 18.166], [9.915, 33.889, 19.83], [9.915, 35.796, 21.491], [9.916, 35.784, 18.152], [8.272, 36.742, 19.821], [8.272, 38.677, 21.442], [8.263, 38.619, 18.129], [6.612, 39.59, 19.773], [6.612, 41.54, 21.377], [6.613, 41.452, 18.086], [11.559, 36.742, 19.821], [11.559, 38.676, 21.443], [11.57, 38.618, 18.129], [9.916, 39.603, 19.757], [9.916, 41.541, 21.372], [9.917, 41.488, 18.048], [8.265, 42.461, 19.696], [8.265, 44.388, 21.324], [8.255, 44.353, 18.014], [11.567, 42.461, 19.696], [11.565, 44.388, 21.325], [11.577, 44.354, 18.014], [-0.002, -0.009, 15.512], [-0.003, 3.271, 15.519], [-0.005, 6.518, 15.501], [-0.002, 9.804, 15.516], [-0.008, 13.085, 15.494], [-0.002, 16.351, 15.513], [-0.005, 19.64, 15.509], [4.553, 21.256, 14.443], [4.553, 1.636, 14.447], [4.553, 4.903, 14.445], [4.553, 8.176, 14.45], [4.553, 11.442, 14.453], [4.553, 14.716, 14.45], [4.553, 17.983, 14.452], [2.052, 21.254, 14.442], [2.052, 1.636, 14.447], [2.052, 4.903, 14.446], [2.052, 8.175, 14.45], [2.051, 11.442, 14.453], [2.051, 14.715, 14.45], [2.051, 17.983, 14.452], [3.302, 0.004, 14.329], [3.302, 3.272, 14.328], [3.302, 6.544, 14.334], [3.302, 9.81, 14.329], [3.302, 13.079, 14.335], [3.302, 16.35, 14.328], [3.302, 19.618, 14.333], [-0.0, 21.257, 14.387], [-0.0, 1.634, 14.394], [-0.0, 4.897, 14.389], [-0.0, 8.172, 14.394], [-0.0, 11.44, 14.393], [-0.001, 14.72, 14.39], [-0.0, 17.986, 14.395], [0.0, 0.0, 13.177], [0.0, 3.27, 13.177], [0.0, 6.54, 13.177], [0.0, 9.809, 13.177], [0.0, 13.079, 13.177], [0.0, 16.349, 13.177], [0.0, 19.619, 13.177], [3.304, 0.0, 12.42], [3.304, 3.27, 12.42], [3.304, 6.54, 12.42], [3.304, 9.809, 12.42], [3.304, 13.079, 12.42], [3.304, 16.349, 12.42], [3.304, 19.619, 12.42], [1.264, 21.254, 11.233], [1.264, 1.635, 11.233], [1.264, 4.905, 11.233], [1.264, 8.174, 11.233], [1.264, 11.444, 11.233], [1.264, 14.714, 11.233], [1.264, 17.984, 11.233], [5.344, 21.254, 11.233], [5.344, 1.635, 11.233], [5.344, 4.905, 11.233], [5.344, 8.174, 11.233], [5.344, 11.444, 11.233], [5.344, 14.714, 11.233], [5.344, 17.984, 11.233], [0.0, 0.0, 11.235], [0.0, 3.27, 11.235], [0.0, 6.54, 11.235], [0.0, 9.809, 11.235], [0.0, 13.079, 11.235], [0.0, 16.349, 11.235], [0.0, 19.619, 11.235], [3.304, 21.254, 11.235], [3.304, 1.635, 11.235], [3.304, 4.905, 11.235], [3.304, 8.174, 11.235], [3.304, 11.444, 11.235], [3.304, 14.714, 11.235], [3.304, 17.984, 11.235], [3.304, 0.0, 10.03], [3.304, 3.27, 10.03], [3.304, 6.54, 10.03], [3.304, 9.809, 10.03], [3.304, 13.079, 10.03], [3.304, 16.349, 10.03], [3.304, 19.619, 10.03], [0.0, 0.0, 9.316], [0.0, 3.27, 9.316], [0.0, 6.54, 9.316], [0.0, 9.809, 9.316], [0.0, 13.079, 9.316], [0.0, 16.349, 9.316], [0.0, 19.619, 9.316], [4.567, 21.254, 8.015], [4.567, 1.635, 8.015], [4.567, 4.905, 8.015], [4.567, 8.174, 8.015], [4.567, 11.444, 8.015], [4.567, 14.714, 8.015], [4.567, 17.984, 8.015], [2.04, 21.254, 8.015], [2.04, 1.635, 8.015], [2.04, 4.905, 8.015], [2.04, 8.174, 8.015], [2.04, 11.444, 8.015], [2.04, 14.714, 8.015], [2.04, 17.984, 8.015], [3.304, 0.0, 8.108], [3.304, 3.27, 8.108], [3.304, 6.54, 8.108], [3.304, 9.809, 8.108], [3.304, 13.079, 8.108], [3.304, 16.349, 8.108], [3.304, 19.619, 8.108], [0.0, 21.254, 8.108], [0.0, 1.635, 8.108], [0.0, 4.905, 8.108], [0.0, 8.174, 8.108], [0.0, 11.444, 8.108], [0.0, 14.714, 8.108], [0.0, 17.984, 8.108], [0.0, 0.0, 7.0], [0.0, 3.27, 7.0], [0.0, 6.54, 7.0], [0.0, 9.809, 7.0], [0.0, 13.079, 7.0], [0.0, 16.349, 7.0], [0.0, 19.619, 7.0]]}, "structure_after_dft": {"cell_A": [[6.607, 0.0, 0.0], [0.0, 22.888, 0.0], [0.0, 0.0, 28.491]], "symbols": ["Mo", "Se", "Se", "Mo", "Se", "Se", "Mo", "Se", "Se", "Mo", "Se", "Se", "Mo", "Se", "Se", "Mo", "Se", "Se", "Mo", "Se", "Se", "Mo", "Se", "Se", "Mo", "Se", "Se", "Mo", "Se", "Se", "Mo", "Se", "Se", "Mo", "Se", "Se", "Mo", "Se", "Se", "Mo", "Se", "Se", "Mo", "Se", "Se", "Mo", "Se", "Se", "O", "O", "O", "O", "O", "O", "O", "O", "O", "O", "O", "O", "O", "O", "O", "O", "O", "O", "O", "O", "O", "Ir", "Ir", "Ir", "Ir", "Ir", "Ir", "Ir", "Ir", "Ir", "Ir", "Ir", "Ir", "Ir", "Ir", "O", "O", "O", "O", "O", "O", "O", "O", "O", "O", "O", "O", "O", "O", "O", "O", "O", "O", "O", "O", "O", "O", "O", "O", "O", "O", "O", "O", "Ir", "Ir", "Ir", "Ir", "Ir", "Ir", "Ir", "Ir", "Ir", "Ir", "Ir", "Ir", "Ir", "Ir", "O", "O", "O", "O", "O", "O", "O", "O", "O", "O", "O", "O", "O", "O", "O", "O", "O", "O", "O", "O", "O", "O", "O", "O", "O", "O", "O", "O", "Ir", "Ir", "Ir", "Ir", "Ir", "Ir", "Ir", "Ir", "Ir", "Ir", "Ir", "Ir", "Ir", "Ir", "O", "O", "O", "O", "O", "O", "O"], "positions_A": [[7.388, 22.519, 19.571], [7.392, 24.446, 21.21], [7.399, 24.403, 17.909], [10.696, 22.516, 19.57], [10.701, 24.443, 21.205], [10.698, 24.398, 17.877], [9.048, 25.373, 19.536], [9.038, 27.317, 21.145], [9.05, 27.223, 17.809], [7.394, 28.238, 19.458], [7.401, 30.185, 21.068], [7.431, 30.124, 17.798], [12.351, 25.381, 19.532], [12.346, 27.327, 21.145], [12.329, 27.256, 17.853], [10.684, 28.237, 19.466], [10.708, 30.177, 21.073], [10.681, 30.081, 17.72], [9.071, 31.109, 19.4], [9.04, 33.022, 21.038], [9.075, 32.986, 17.674], [7.399, 33.952, 19.363], [7.403, 35.848, 21.051], [7.435, 35.905, 17.799], [12.348, 31.093, 19.383], [12.341, 33.02, 21.026], [12.308, 33.011, 17.768], [10.671, 33.983, 19.38], [10.702, 35.859, 21.065], [10.672, 35.908, 17.696], [9.071, 36.85, 19.426], [9.046, 38.708, 21.137], [9.062, 38.802, 17.78], [7.395, 39.676, 19.498], [7.397, 41.558, 21.199], [7.408, 41.611, 17.911], [12.345, 36.816, 19.412], [12.341, 38.69, 21.127], [12.319, 38.775, 17.855], [10.684, 39.706, 19.502], [10.697, 41.576, 21.201], [10.692, 41.653, 17.858], [9.048, 42.554, 19.558], [9.043, 44.453, 21.227], [9.042, 44.473, 17.897], [12.352, 42.542, 19.557], [12.347, 44.444, 21.23], [12.344, 44.449, 17.927], [0.009, 0.003, 15.577], [0.062, 3.259, 15.574], [-0.138, 6.519, 15.56], [0.146, 9.793, 15.554], [-0.168, 13.078, 15.55], [0.13, 16.362, 15.559], [-0.089, 19.637, 15.569], [4.555, 21.26, 14.498], [4.553, 1.641, 14.484], [4.557, 4.897, 14.499], [4.552, 8.194, 14.49], [4.557, 11.426, 14.507], [4.556, 14.73, 14.504], [4.554, 17.971, 14.497], [2.05, 21.249, 14.488], [2.047, 1.635, 14.497], [2.049, 4.919, 14.487], [2.041, 8.162, 14.506], [2.046, 11.463, 14.5], [2.047, 14.697, 14.505], [2.047, 17.994, 14.503], [3.299, 0.002, 14.424], [3.295, 3.282, 14.429], [3.315, 6.556, 14.442], [3.278, 9.819, 14.45], [3.323, 13.078, 14.452], [3.283, 16.34, 14.44], [3.312, 19.61, 14.43], [0.003, 21.259, 14.446], [-0.008, 1.632, 14.447], [0.005, 4.896, 14.446], [-0.014, 8.166, 14.444], [0.002, 11.441, 14.443], [-0.002, 14.72, 14.446], [-0.007, 17.993, 14.448], [0.0, 0.0, 13.266], [0.0, 3.27, 13.266], [0.0, 6.54, 13.266], [0.0, 9.809, 13.266], [0.0, 13.079, 13.266], [0.0, 16.349, 13.266], [0.0, 19.619, 13.266], [3.304, 0.0, 12.524], [3.304, 3.27, 12.524], [3.304, 6.54, 12.524], [3.304, 9.809, 12.524], [3.304, 13.079, 12.524], [3.304, 16.349, 12.524], [3.304, 19.619, 12.524], [1.264, 21.254, 11.34], [1.264, 1.635, 11.34], [1.264, 4.905, 11.34], [1.264, 8.174, 11.34], [1.264, 11.444, 11.34], [1.264, 14.714, 11.34], [1.264, 17.984, 11.34], [5.344, 21.254, 11.34], [5.344, 1.635, 11.34], [5.344, 4.905, 11.34], [5.344, 8.174, 11.34], [5.344, 11.444, 11.34], [5.344, 14.714, 11.34], [5.344, 17.984, 11.34], [0.0, 0.0, 11.341], [0.0, 3.27, 11.341], [0.0, 6.54, 11.341], [0.0, 9.809, 11.341], [0.0, 13.079, 11.341], [0.0, 16.349, 11.341], [0.0, 19.619, 11.341], [3.304, 21.254, 11.341], [3.304, 1.635, 11.341], [3.304, 4.905, 11.341], [3.304, 8.174, 11.341], [3.304, 11.444, 11.341], [3.304, 14.714, 11.341], [3.304, 17.984, 11.341], [3.304, 0.0, 10.155], [3.304, 3.27, 10.155], [3.304, 6.54, 10.155], [3.304, 9.809, 10.155], [3.304, 13.079, 10.155], [3.304, 16.349, 10.155], [3.304, 19.619, 10.155], [0.0, 0.0, 9.421], [0.0, 3.27, 9.421], [0.0, 6.54, 9.421], [0.0, 9.809, 9.421], [0.0, 13.079, 9.421], [0.0, 16.349, 9.421], [0.0, 19.619, 9.421], [4.567, 21.254, 8.175], [4.567, 1.635, 8.175], [4.567, 4.905, 8.175], [4.567, 8.174, 8.175], [4.567, 11.444, 8.175], [4.567, 14.714, 8.175], [4.567, 17.984, 8.175], [2.04, 21.254, 8.175], [2.04, 1.635, 8.175], [2.04, 4.905, 8.175], [2.04, 8.174, 8.175], [2.04, 11.444, 8.175], [2.04, 14.714, 8.175], [2.04, 17.984, 8.175], [3.304, 0.0, 8.246], [3.304, 3.27, 8.246], [3.304, 6.54, 8.246], [3.304, 9.809, 8.246], [3.304, 13.079, 8.246], [3.304, 16.349, 8.246], [3.304, 19.619, 8.246], [0.0, 21.254, 8.246], [0.0, 1.635, 8.246], [0.0, 4.905, 8.246], [0.0, 8.174, 8.246], [0.0, 11.444, 8.246], [0.0, 14.714, 8.246], [0.0, 17.984, 8.246], [0.0, 0.0, 7.116], [0.0, 3.27, 7.116], [0.0, 6.54, 7.116], [0.0, 9.809, 7.116], [0.0, 13.079, 7.116], [0.0, 16.349, 7.116], [0.0, 19.619, 7.116]]}}, {"contact_thickness": "12 planes", "contact_strains": [0.0447, 0.0348], "area_A2": 151.23, "weight": 0.5, "values": {"electron_barrier_eV": 1.471, "hole_barrier_eV": 0.335, "work_function_of_slab_underside_eV": 6.144, "vacuum_level_change_on_adding_sheet_eV": -0.859, "rigid_work_of_separation_J_per_m2": 0.517, "spacing_between_outer_planes_A": 2.234}, "largest_force_eV_per_A": 0.066, "structure_from_learned_potential": {"cell_A": [[6.607, 0.0, 0.0], [0.0, 22.888, 0.0], [0.0, 0.0, 31.628]], "symbols": ["Mo", "Se", "Se", "Mo", "Se", "Se", "Mo", "Se", "Se", "Mo", "Se", "Se", "Mo", "Se", "Se", "Mo", "Se", "Se", "Mo", "Se", "Se", "Mo", "Se", "Se", "Mo", "Se", "Se", "Mo", "Se", "Se", "Mo", "Se", "Se", "Mo", "Se", "Se", "Mo", "Se", "Se", "Mo", "Se", "Se", "Mo", "Se", "Se", "Mo", "Se", "Se", "O", "O", "O", "O", "O", "O", "O", "O", "O", "O", "O", "O", "O", "O", "O", "O", "O", "O", "O", "O", "O", "Ir", "Ir", "Ir", "Ir", "Ir", "Ir", "Ir", "Ir", "Ir", "Ir", "Ir", "Ir", "Ir", "Ir", "O", "O", "O", "O", "O", "O", "O", "O", "O", "O", "O", "O", "O", "O", "O", "O", "O", "O", "O", "O", "O", "O", "O", "O", "O", "O", "O", "O", "Ir", "Ir", "Ir", "Ir", "Ir", "Ir", "Ir", "Ir", "Ir", "Ir", "Ir", "Ir", "Ir", "Ir", "O", "O", "O", "O", "O", "O", "O", "O", "O", "O", "O", "O", "O", "O", "O", "O", "O", "O", "O", "O", "O", "O", "O", "O", "O", "O", "O", "O", "Ir", "Ir", "Ir", "Ir", "Ir", "Ir", "Ir", "Ir", "Ir", "Ir", "Ir", "Ir", "Ir", "Ir", "O", "O", "O", "O", "O", "O", "O", "O", "O", "O", "O", "O", "O", "O", "Ir", "Ir", "Ir", "Ir", "Ir", "Ir", "Ir", "Ir", "Ir", "Ir", "Ir", "Ir", "Ir", "Ir", "O", "O", "O", "O", "O", "O", "O", "O", "O", "O", "O", "O", "O", "O", "O", "O", "O", "O", "O", "O", "O"], "positions_A": [[6.613, 22.438, 22.8], [6.613, 24.343, 24.461], [6.614, 24.359, 21.167], [9.917, 22.434, 22.794], [9.917, 24.336, 24.458], [9.918, 24.354, 21.144], [8.268, 25.307, 22.811], [8.263, 27.188, 24.495], [8.267, 27.239, 21.184], [6.613, 28.17, 22.854], [6.613, 30.042, 24.561], [6.614, 30.13, 21.277], [11.566, 25.306, 22.812], [11.571, 27.188, 24.495], [11.568, 27.24, 21.184], [9.917, 28.164, 22.86], [9.917, 30.033, 24.57], [9.917, 30.095, 21.237], [8.275, 31.031, 22.93], [8.27, 32.914, 24.617], [8.276, 32.954, 21.302], [6.614, 33.876, 22.971], [6.614, 35.795, 24.621], [6.615, 35.775, 21.34], [11.558, 31.03, 22.93], [11.565, 32.913, 24.617], [11.56, 32.954, 21.303], [9.917, 33.888, 22.967], [9.918, 35.796, 24.628], [9.919, 35.784, 21.289], [8.275, 36.742, 22.957], [8.274, 38.677, 24.578], [8.266, 38.619, 21.265], [6.614, 39.591, 22.909], [6.614, 41.541, 24.513], [6.615, 41.452, 21.222], [11.561, 36.742, 22.957], [11.562, 38.676, 24.579], [11.572, 38.618, 21.265], [9.918, 39.603, 22.893], [9.918, 41.542, 24.507], [9.919, 41.488, 21.184], [8.267, 42.461, 22.831], [8.267, 44.388, 24.46], [8.258, 44.353, 21.148], [11.569, 42.461, 22.831], [11.567, 44.388, 24.46], [11.578, 44.354, 21.148], [-0.002, -0.009, 18.646], [-0.003, 3.271, 18.653], [-0.006, 6.518, 18.635], [-0.003, 9.804, 18.651], [-0.01, 13.085, 18.629], [-0.003, 16.352, 18.647], [-0.006, 19.64, 18.644], [4.552, 21.256, 17.574], [4.553, 1.636, 17.578], [4.552, 4.903, 17.576], [4.552, 8.175, 17.581], [4.552, 11.442, 17.584], [4.552, 14.717, 17.581], [4.553, 17.984, 17.582], [2.051, 21.255, 17.573], [2.05, 1.635, 17.578], [2.051, 4.902, 17.577], [2.05, 8.174, 17.582], [2.05, 11.442, 17.584], [2.05, 14.715, 17.581], [2.05, 17.983, 17.583], [3.302, 0.003, 17.457], [3.301, 3.272, 17.456], [3.302, 6.544, 17.462], [3.301, 9.81, 17.458], [3.301, 13.079, 17.463], [3.301, 16.349, 17.457], [3.302, 19.618, 17.461], [-0.001, 21.258, 17.521], [-0.001, 1.634, 17.527], [-0.001, 4.897, 17.523], [-0.001, 8.172, 17.528], [-0.001, 11.44, 17.527], [-0.002, 14.72, 17.524], [-0.001, 17.986, 17.528], [0.0, 0.0, 16.311], [0.0, 3.27, 16.311], [0.0, 6.54, 16.311], [0.0, 9.809, 16.311], [0.0, 13.079, 16.311], [0.0, 16.349, 16.311], [0.0, 19.619, 16.311], [3.304, 0.0, 15.548], [3.304, 3.27, 15.548], [3.304, 6.54, 15.548], [3.304, 9.809, 15.548], [3.304, 13.079, 15.548], [3.304, 16.349, 15.548], [3.304, 19.619, 15.548], [1.264, 21.254, 14.376], [1.264, 1.635, 14.376], [1.264, 4.905, 14.376], [1.264, 8.174, 14.376], [1.264, 11.444, 14.376], [1.264, 14.714, 14.376], [1.264, 17.984, 14.376], [5.344, 21.254, 14.376], [5.344, 1.635, 14.376], [5.344, 4.905, 14.376], [5.344, 8.174, 14.376], [5.344, 11.444, 14.376], [5.344, 14.714, 14.376], [5.344, 17.984, 14.376], [0.0, 0.0, 14.376], [0.0, 3.27, 14.376], [0.0, 6.54, 14.376], [0.0, 9.809, 14.376], [0.0, 13.079, 14.376], [0.0, 16.349, 14.376], [0.0, 19.619, 14.376], [3.304, 21.254, 14.376], [3.304, 1.635, 14.376], [3.304, 4.905, 14.376], [3.304, 8.174, 14.376], [3.304, 11.444, 14.376], [3.304, 14.714, 14.376], [3.304, 17.984, 14.376], [3.304, 0.0, 13.18], [3.304, 3.27, 13.18], [3.304, 6.54, 13.18], [3.304, 9.809, 13.18], [3.304, 13.079, 13.18], [3.304, 16.349, 13.18], [3.304, 19.619, 13.18], [0.0, 0.0, 12.427], [0.0, 3.27, 12.427], [0.0, 6.54, 12.427], [0.0, 9.809, 12.427], [0.0, 13.079, 12.427], [0.0, 16.349, 12.427], [0.0, 19.619, 12.427], [4.567, 21.254, 11.226], [4.567, 1.635, 11.226], [4.567, 4.905, 11.226], [4.567, 8.174, 11.226], [4.567, 11.444, 11.226], [4.567, 14.714, 11.226], [4.567, 17.984, 11.226], [2.04, 21.254, 11.226], [2.04, 1.635, 11.226], [2.04, 4.905, 11.226], [2.04, 8.174, 11.226], [2.04, 11.444, 11.226], [2.04, 14.714, 11.226], [2.04, 17.984, 11.226], [3.304, 0.0, 11.229], [3.304, 3.27, 11.229], [3.304, 6.54, 11.229], [3.304, 9.809, 11.229], [3.304, 13.079, 11.229], [3.304, 16.349, 11.229], [3.304, 19.619, 11.229], [0.0, 21.254, 11.229], [0.0, 1.635, 11.229], [0.0, 4.905, 11.229], [0.0, 8.174, 11.229], [0.0, 11.444, 11.229], [0.0, 14.714, 11.229], [0.0, 17.984, 11.229], [0.0, 0.0, 10.035], [0.0, 3.27, 10.035], [0.0, 6.54, 10.035], [0.0, 9.809, 10.035], [0.0, 13.079, 10.035], [0.0, 16.349, 10.035], [0.0, 19.619, 10.035], [3.304, 0.0, 9.314], [3.304, 3.27, 9.314], [3.304, 6.54, 9.314], [3.304, 9.809, 9.314], [3.304, 13.079, 9.314], [3.304, 16.349, 9.314], [3.304, 19.619, 9.314], [0.0, 0.0, 8.108], [0.0, 3.27, 8.108], [0.0, 6.54, 8.108], [0.0, 9.809, 8.108], [0.0, 13.079, 8.108], [0.0, 16.349, 8.108], [0.0, 19.619, 8.108], [3.304, 21.254, 8.108], [3.304, 1.635, 8.108], [3.304, 4.905, 8.108], [3.304, 8.174, 8.108], [3.304, 11.444, 8.108], [3.304, 14.714, 8.108], [3.304, 17.984, 8.108], [1.264, 21.254, 8.014], [1.264, 1.635, 8.014], [1.264, 4.905, 8.014], [1.264, 8.174, 8.014], [1.264, 11.444, 8.014], [1.264, 14.714, 8.014], [1.264, 17.984, 8.014], [5.344, 21.254, 8.014], [5.344, 1.635, 8.014], [5.344, 4.905, 8.014], [5.344, 8.174, 8.014], [5.344, 11.444, 8.014], [5.344, 14.714, 8.014], [5.344, 17.984, 8.014], [3.304, 0.0, 7.0], [3.304, 3.27, 7.0], [3.304, 6.54, 7.0], [3.304, 9.809, 7.0], [3.304, 13.079, 7.0], [3.304, 16.349, 7.0], [3.304, 19.619, 7.0]]}, "structure_after_dft": {"cell_A": [[6.607, 0.0, 0.0], [0.0, 22.888, 0.0], [0.0, 0.0, 31.628]], "symbols": ["Mo", "Se", "Se", "Mo", "Se", "Se", "Mo", "Se", "Se", "Mo", "Se", "Se", "Mo", "Se", "Se", "Mo", "Se", "Se", "Mo", "Se", "Se", "Mo", "Se", "Se", "Mo", "Se", "Se", "Mo", "Se", "Se", "Mo", "Se", "Se", "Mo", "Se", "Se", "Mo", "Se", "Se", "Mo", "Se", "Se", "Mo", "Se", "Se", "Mo", "Se", "Se", "O", "O", "O", "O", "O", "O", "O", "O", "O", "O", "O", "O", "O", "O", "O", "O", "O", "O", "O", "O", "O", "Ir", "Ir", "Ir", "Ir", "Ir", "Ir", "Ir", "Ir", "Ir", "Ir", "Ir", "Ir", "Ir", "Ir", "O", "O", "O", "O", "O", "O", "O", "O", "O", "O", "O", "O", "O", "O", "O", "O", "O", "O", "O", "O", "O", "O", "O", "O", "O", "O", "O", "O", "Ir", "Ir", "Ir", "Ir", "Ir", "Ir", "Ir", "Ir", "Ir", "Ir", "Ir", "Ir", "Ir", "Ir", "O", "O", "O", "O", "O", "O", "O", "O", "O", "O", "O", "O", "O", "O", "O", "O", "O", "O", "O", "O", "O", "O", "O", "O", "O", "O", "O", "O", "Ir", "Ir", "Ir", "Ir", "Ir", "Ir", "Ir", "Ir", "Ir", "Ir", "Ir", "Ir", "Ir", "Ir", "O", "O", "O", "O", "O", "O", "O", "O", "O", "O", "O", "O", "O", "O", "Ir", "Ir", "Ir", "Ir", "Ir", "Ir", "Ir", "Ir", "Ir", "Ir", "Ir", "Ir", "Ir", "Ir", "O", "O", "O", "O", "O", "O", "O", "O", "O", "O", "O", "O", "O", "O", "O", "O", "O", "O", "O", "O", "O"], "positions_A": [[7.298, 22.462, 22.657], [7.302, 24.392, 24.292], [7.312, 24.341, 20.991], [10.606, 22.456, 22.657], [10.612, 24.385, 24.284], [10.607, 24.328, 20.955], [8.96, 25.311, 22.614], [8.951, 27.264, 24.212], [8.965, 27.156, 20.88], [7.307, 28.181, 22.524], [7.315, 30.133, 24.131], [7.35, 30.069, 20.872], [12.262, 25.319, 22.608], [12.26, 27.272, 24.214], [12.242, 27.19, 20.92], [10.6, 28.18, 22.532], [10.624, 30.123, 24.134], [10.593, 30.021, 20.776], [8.988, 31.059, 22.465], [8.956, 32.968, 24.106], [8.995, 32.936, 20.738], [7.314, 33.894, 22.432], [7.315, 35.789, 24.124], [7.348, 35.852, 20.88], [12.263, 31.04, 22.444], [12.255, 32.962, 24.09], [12.222, 32.959, 20.83], [10.586, 33.93, 22.446], [10.616, 35.801, 24.136], [10.585, 35.862, 20.76], [8.985, 36.798, 22.502], [8.96, 38.648, 24.222], [8.974, 38.755, 20.866], [7.306, 39.618, 22.587], [7.306, 41.5, 24.288], [7.318, 41.551, 21.001], [12.257, 36.764, 22.486], [12.251, 38.629, 24.21], [12.232, 38.727, 20.932], [10.598, 39.652, 22.586], [10.608, 41.52, 24.288], [10.602, 41.603, 20.942], [8.958, 42.498, 22.648], [8.952, 44.396, 24.315], [8.95, 44.411, 20.985], [12.262, 42.488, 22.644], [12.257, 44.389, 24.317], [12.254, 44.393, 21.011], [-0.006, -0.002, 18.676], [0.06, 3.257, 18.674], [-0.166, 6.514, 18.656], [0.128, 9.794, 18.653], [-0.192, 13.081, 18.645], [0.111, 16.362, 18.66], [-0.088, 19.641, 18.668], [4.553, 21.26, 17.595], [4.551, 1.643, 17.582], [4.552, 4.896, 17.598], [4.545, 8.196, 17.588], [4.55, 11.423, 17.606], [4.55, 14.731, 17.604], [4.549, 17.971, 17.594], [2.043, 21.251, 17.585], [2.04, 1.634, 17.598], [2.04, 4.921, 17.588], [2.03, 8.16, 17.608], [2.034, 11.462, 17.602], [2.038, 14.697, 17.607], [2.039, 17.994, 17.602], [3.296, 0.005, 17.526], [3.288, 3.283, 17.531], [3.309, 6.556, 17.551], [3.267, 9.817, 17.552], [3.316, 13.075, 17.56], [3.277, 16.339, 17.54], [3.306, 19.611, 17.533], [-0.002, 21.259, 17.542], [-0.012, 1.631, 17.544], [-0.002, 4.894, 17.543], [-0.022, 8.166, 17.54], [-0.008, 11.44, 17.54], [-0.008, 14.723, 17.544], [-0.013, 17.993, 17.545], [0.0, 0.0, 16.365], [0.0, 3.27, 16.365], [0.0, 6.54, 16.365], [0.0, 9.809, 16.365], [0.0, 13.079, 16.365], [0.0, 16.349, 16.365], [0.0, 19.619, 16.365], [3.304, 0.0, 15.626], [3.304, 3.27, 15.626], [3.304, 6.54, 15.626], [3.304, 9.809, 15.626], [3.304, 13.079, 15.626], [3.304, 16.349, 15.626], [3.304, 19.619, 15.626], [1.264, 21.254, 14.452], [1.264, 1.635, 14.452], [1.264, 4.905, 14.452], [1.264, 8.174, 14.452], [1.264, 11.444, 14.452], [1.264, 14.714, 14.452], [1.264, 17.984, 14.452], [5.344, 21.254, 14.452], [5.344, 1.635, 14.452], [5.344, 4.905, 14.452], [5.344, 8.174, 14.452], [5.344, 11.444, 14.452], [5.344, 14.714, 14.452], [5.344, 17.984, 14.452], [0.0, 0.0, 14.45], [0.0, 3.27, 14.45], [0.0, 6.54, 14.45], [0.0, 9.809, 14.45], [0.0, 13.079, 14.45], [0.0, 16.349, 14.45], [0.0, 19.619, 14.45], [3.304, 21.254, 14.45], [3.304, 1.635, 14.45], [3.304, 4.905, 14.45], [3.304, 8.174, 14.45], [3.304, 11.444, 14.45], [3.304, 14.714, 14.45], [3.304, 17.984, 14.45], [3.304, 0.0, 13.274], [3.304, 3.27, 13.274], [3.304, 6.54, 13.274], [3.304, 9.809, 13.274], [3.304, 13.079, 13.274], [3.304, 16.349, 13.274], [3.304, 19.619, 13.274], [0.0, 0.0, 12.513], [0.0, 3.27, 12.513], [0.0, 6.54, 12.513], [0.0, 9.809, 12.513], [0.0, 13.079, 12.513], [0.0, 16.349, 12.513], [0.0, 19.619, 12.513], [4.567, 21.254, 11.332], [4.567, 1.635, 11.332], [4.567, 4.905, 11.332], [4.567, 8.174, 11.332], [4.567, 11.444, 11.332], [4.567, 14.714, 11.332], [4.567, 17.984, 11.332], [2.04, 21.254, 11.332], [2.04, 1.635, 11.332], [2.04, 4.905, 11.332], [2.04, 8.174, 11.332], [2.04, 11.444, 11.332], [2.04, 14.714, 11.332], [2.04, 17.984, 11.332], [3.304, 0.0, 11.335], [3.304, 3.27, 11.335], [3.304, 6.54, 11.335], [3.304, 9.809, 11.335], [3.304, 13.079, 11.335], [3.304, 16.349, 11.335], [3.304, 19.619, 11.335], [0.0, 21.254, 11.335], [0.0, 1.635, 11.335], [0.0, 4.905, 11.335], [0.0, 8.174, 11.335], [0.0, 11.444, 11.335], [0.0, 14.714, 11.335], [0.0, 17.984, 11.335], [0.0, 0.0, 10.156], [0.0, 3.27, 10.156], [0.0, 6.54, 10.156], [0.0, 9.809, 10.156], [0.0, 13.079, 10.156], [0.0, 16.349, 10.156], [0.0, 19.619, 10.156], [3.304, 0.0, 9.421], [3.304, 3.27, 9.421], [3.304, 6.54, 9.421], [3.304, 9.809, 9.421], [3.304, 13.079, 9.421], [3.304, 16.349, 9.421], [3.304, 19.619, 9.421], [0.0, 0.0, 8.247], [0.0, 3.27, 8.247], [0.0, 6.54, 8.247], [0.0, 9.809, 8.247], [0.0, 13.079, 8.247], [0.0, 16.349, 8.247], [0.0, 19.619, 8.247], [3.304, 21.254, 8.247], [3.304, 1.635, 8.247], [3.304, 4.905, 8.247], [3.304, 8.174, 8.247], [3.304, 11.444, 8.247], [3.304, 14.714, 8.247], [3.304, 17.984, 8.247], [1.264, 21.254, 8.177], [1.264, 1.635, 8.177], [1.264, 4.905, 8.177], [1.264, 8.174, 8.177], [1.264, 11.444, 8.177], [1.264, 14.714, 8.177], [1.264, 17.984, 8.177], [5.344, 21.254, 8.177], [5.344, 1.635, 8.177], [5.344, 4.905, 8.177], [5.344, 8.174, 8.177], [5.344, 11.444, 8.177], [5.344, 14.714, 8.177], [5.344, 17.984, 8.177], [3.304, 0.0, 7.115], [3.304, 3.27, 7.115], [3.304, 6.54, 7.115], [3.304, 9.809, 7.115], [3.304, 13.079, 7.115], [3.304, 16.349, 7.115], [3.304, 19.619, 7.115]]}}], "run_times": ["starting structure from the learned potential PET-MAD, 2 runs (174 to 216 atoms): 141 to 178 s each on 16 vCPUs (AMD EPYC).", "r²SCAN+rVV10 relaxation in our DFT code, 5 runs (174 to 216 atoms): 1,523 to 5,619 s each on 60 vCPUs (AMD EPYC).", "r²SCAN+rVV10 single point in our DFT code, 2 runs (174 to 216 atoms): 224 to 317 s each on 60 vCPUs (AMD EPYC).", "r²SCAN+rVV10 single points on the whole and its two parts in our DFT code, 2 runs (174 to 216 atoms): 450 to 846 s each on 60 vCPUs (AMD EPYC)."]}